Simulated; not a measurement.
{"formula": "V4SiTe4S4", "space_group": "F-43m", "property": "infrared spectrum", "method": {"name": "r²SCAN, from the harmonic vibrations at Γ and the Born charges, with those charges from Berry phases, and with the electronic permittivity in PBEsol+U (U = 2.4 eV on V)", "program": "dft", "known_error": "In our tests of r²SCAN on 200 measured infrared and Raman lines of 41 crystals, half of the frequencies were within 1.6% and nine in ten within 7%, soft ones worst, but no intensity was compared with a measurement; none of those tests was on a magnet."}, "notes": ["By symmetry, the optical modes are 3A1 + 3E, seen in Raman spectra alone; 6T2, seen in both Raman and infrared spectra; and 3T1, seen in neither.", "Only a few kinds of bond are examined in naming a mode's motion, so it may also stretch others.", "The magnetic order has less symmetry than the atoms, and the modes are averaged over its domains, so any splitting that it causes is left out.", "The lines are at their harmonic, transverse frequencies. Stability away from Γ wasn't calculated. Intensities are areas, averaged over directions and for a mole of the formula as it's written. A relative one has the largest as 100, and is null where symmetry forbids the line. Only the main shares of the kinetic energy are given.", "The values leave out spin–orbit coupling.", "The remaining notes are on the crystal's structure and ground state.", "r²SCAN can choose the wrong magnetic order, or give one to a crystal that really has none."], "caution": "Some of these results are doubtful; see the notes after them.", "structure": {"cell": {"a": 10.699}, "sites": [["V", "16e", 0.4022, 0.4022, 0.4022], ["Si", "4a", 0, 0, 0], ["Te", "16e", 0.1349, 0.1349, 0.1349], ["S", "16e", 0.6168, 0.6168, 0.6168]], "relaxed_in": "r²SCAN", "starting_structure": "a calculated one, made by putting other elements into a structure from the Materials Project or the Crystallography Open Database and relaxing it with the learned potential PET-OMat"}, "values": {"infrared_active_lines": 6, "strongest_line_cm-1": 361, "its_intensity_km_per_mol": 428, "total_intensity_km_per_mol": 703, "highest_polar_longitudinal_frequency_cm-1": 412, "lines": [{"frequency_cm-1": 89, "symmetry": "T1", "relative_intensity": null, "raman_active": false, "kinetic_energy": "Te 95%", "motion": "turns SiTe₄ groups"}, {"frequency_cm-1": 101, "symmetry": "T2", "relative_intensity": 9, "raman_active": true, "kinetic_energy": "Te 75%", "motion": "bends SiTe₄ groups"}, {"frequency_cm-1": 113, "symmetry": "E", "relative_intensity": null, "raman_active": true, "kinetic_energy": "Te 99%", "motion": "bends SiTe₄ groups"}, {"frequency_cm-1": 126, "symmetry": "T1", "relative_intensity": null, "raman_active": false, "kinetic_energy": "V 49%, S 46%", "motion": "turns V₄S₄ groups"}, {"frequency_cm-1": 135, "symmetry": "T2", "relative_intensity": 3, "raman_active": true, "kinetic_energy": "Te 46%, V 31%, S 23%", "motion": "stretches V–Te"}, {"frequency_cm-1": 184, "symmetry": "A1", "relative_intensity": null, "raman_active": true, "kinetic_energy": "Te 98%", "motion": "stretches Si–Te symmetrically"}, {"frequency_cm-1": 192, "symmetry": "E", "relative_intensity": null, "raman_active": true, "kinetic_energy": "V 59%, S 41%", "motion": "bends V₄S₄ groups"}, {"frequency_cm-1": 213, "symmetry": "T2", "relative_intensity": 45, "raman_active": true, "kinetic_energy": "V 70%, S 21%", "motion": "bends V₄S₄ groups"}, {"frequency_cm-1": 237, "symmetry": "A1", "relative_intensity": null, "raman_active": true, "kinetic_energy": "V 87%", "motion": "bends V₄S₄ groups"}, {"frequency_cm-1": 257, "symmetry": "T2", "relative_intensity": 8, "raman_active": true, "kinetic_energy": "S 73%, V 27%", "motion": "stretches V–S"}, {"frequency_cm-1": 288, "symmetry": "T1", "relative_intensity": null, "raman_active": false, "kinetic_energy": "S 53%, V 47%", "motion": "stretches V–S antisymmetrically"}, {"frequency_cm-1": 309, "symmetry": "E", "relative_intensity": null, "raman_active": true, "kinetic_energy": "S 59%, V 41%", "motion": "stretches V–S antisymmetrically"}, {"frequency_cm-1": 361, "symmetry": "T2", "relative_intensity": 100, "raman_active": true, "kinetic_energy": "Si 85%", "motion": "stretches Si–Te antisymmetrically"}, {"frequency_cm-1": 366, "symmetry": "A1", "relative_intensity": null, "raman_active": true, "kinetic_energy": "S 88%", "motion": "stretches V–S symmetrically"}, {"frequency_cm-1": 412, "symmetry": "T2", "relative_intensity": 1, "raman_active": true, "kinetic_energy": "S 58%, V 39%", "motion": "stretches V–S"}]}, "ground_state": {"method": "r²SCAN", "program": "dft", "energy_above_hull_meV_per_atom": 69, "magnetic_order": "antiferromagnetic", "kind_of_order_is_decided_in_this_method": false}, "notes_on_the_results": {"notes": ["HSE06 gave no electronic permittivity. The electrons, or their response, did not reach self-consistency. So PBEsol stood in for HSE06, with a U of 2.4 eV on V. In our tests PBEsol+U's value was 8 to 34% above HSE06's in seven magnets, and 81% in one with a narrow gap, so it doesn't compare well with another crystal's in HSE06.", "The Born charges, as means over directions and each element's atoms, are 0.72 for V, 1.62 for Si, −0.96 for Te and −0.17 for S. A line's dipole needn't follow from the mean Born charges, since their principal values run from 0.18 to 1.81 for V, from −1.69 to −0.60 for Te and from −0.73 to 0.12 for S. A flat surface's strongest phonon polariton, at which the permittivity is −1, lies at 363 cm⁻¹.", "The remaining notes are on the crystal's structure and ground state.", "The magnetic order is undecided, since the states that were compared may fill their orbitals differently.", "In its magnetic order, a distortion strains the crystal by up to 1.0% and shifts atoms by up to 0.02 Å, which is averaged out in the structure that is given.", "Without a U, the gap in r²SCAN of a compound with moments on an open d shell can be several times too narrow."]}, "run_times": {"this_property": ["r²SCAN finite-difference Γ-point phonons with their ground state (26 atoms, 64 k-points, spin-polarised): 24 min on 16 vCPUs (Intel Xeon).", "r²SCAN single point with Berry-phase polarisation, 15 runs (26 atoms, 100 k-points, spin-polarised): 37 s to 5.5 min each on 16 vCPUs, summing to 37 min.", "HSE06 single point (26 atoms, 18 k-points, spin-polarised): 64 s on 16 vCPUs (AMD EPYC).", "HSE06 DFPT permittivity and Born charges with their ground state, stopped by an error, 2 runs (26 atoms, 18 k-points, spin-polarised): 18 to 22 min each on 32 vCPUs (Intel Xeon).", "PBEsol+U single point, 3 runs (26 atoms, 3×3×3 k-mesh, spin-polarised): 19 to 30 s each on 4 vCPUs (AMD EPYC), summing to 76 s.", "PBEsol+U single point, 2 runs (26 atoms, spin-polarised): 29 s (3×3×3 k-mesh) and 78 s (64 k-points) on 16 vCPUs.", "PBEsol+U search for the lowest filling of the orbitals (26 atoms, 4 k-points, spin-polarised, light settings): 6.5 min on 4 vCPUs (AMD EPYC).", "PBEsol+U single point with band energies, 3 runs (26 atoms, 64 k-points, spin-polarised): from 49 s (bands at 9 k-points) to 4.2 min (bands at 130 k-points) on 16 vCPUs (Intel Xeon), summing to 6.1 min.", "PBEsol+U DFPT permittivity and Born charges with their ground state (26 atoms, 64 k-points, further k-points of its own for the field's response, spin-polarised): 28 min on 16 vCPUs (Intel Xeon).", "Together these used 48 vCPU-hours."]}}